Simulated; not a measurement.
{"material": "amorphous SiO₂/largely crystalline HfO₂ with an oxide layer of 50% Sc and 50% Tc", "family": "dipole layers between amorphous silica and largely crystalline hafnia", "design": {"dopant": "Sc", "codopant": "Tc", "share": 50}, "added_cations_1e14_per_cm2": {"Sc": 3.63, "Tc": 3.63}, "method": "Learned potentials made this structure. NEP89 quenched the two films, and PET-MAD relaxed them, and then, with every mass set to 25 u, melted the middle of the stack at 5000 K, held it at 3200 K for 4.5 ps, cooled it to 1400 K in 9 ps and then to 100 K, and relaxed it. r²SCAN at 500 eV (PAW, Γ point, dipole correction) then relaxed it for up to 12 steps, towards 0.12 eV/Å. Atoms tagged 0 stayed where the potentials put them, and those tagged 2 moved as one body. The undoped stacks' and crystalline oxides' values were calculated beforehand in the DFT code, with the same PAW files. A threshold shift is the vacuum step of a blank, which is the same stack with a layer of HfO₂, less this stack's. In trials with Tc alone, no chain of bonds joined the silica to the hafnia in 8 of 11 cells. The shift of such a cell is that of two separate faces with the oxide between them, and not of a bonded gate stack.", "check_against_measurements": "This method missed its check: for six elements, differences between mean shifts were 0.32 V off, where 0.25 was allowed and predicting no change gives 0.44. That supports a large change's direction, and not its size. The other quantities are unchecked. Measured with Sc alone, in other stacks: −0.05 V for a whole film of its oxide, with fixed charge taken out (Adachi et al., ECS Transactions 11(4), 157, 2007). No measured shift was compared for Tc.", "limits": "There is no silicon channel, gate metal or fixed charge, and the layer was put at the interface by hand. The potentials have no explicit long-range electrostatics. PET-MAD's energies favour large dipoles more than r²SCAN's do, so it probably exaggerates differences between layers. The slab's free faces can set its gap. The melt's height is fixed by an assumed volume for each oxide, which the added thickness mostly repeats.", "note": "This is one small glass. Its step scatters from glass to glass by 0.6 to 1.2 V, depending on the layer, so only the mean of many is a prediction. A state's shares are as the DFT code divides it among the atoms, and another division would give other shares.", "zero_of_the_shifts": "The blank only adds HfO₂ to HfO₂, which should shift nothing, yet its vacuum step lies 0.26 ± 0.05 V from that of the stack with no layer, for an unknown cause. So the zero of these shifts is unsure by about that much, and those from the blank were mostly more negative than the measured ones. This layer's mean shift is negative from the blank and positive from the stack with no layer, so the calculation doesn't show which way it moves a threshold.", "threshold_shift_of_all_cells_V": {"mean": -0.241, "standard_error": 0.084, "cells": 105, "mean_from_the_stack_with_no_layer": 0.039}, "r2SCAN": {"vacuum_step_hafnia_less_silica_eV": -2.006, "slab_gap_eV": 1.135, "highest_filled_state_shares": {"Si": 0.02, "O": 0.95, "Hf": 0.0, "Tc": 0.01, "Sc": 0.02}, "lowest_empty_state_shares": {"Si": 0.0, "O": 0.46, "Hf": 0.03, "Tc": 0.5, "Sc": 0.01}, "threshold_shift_V": 0.173, "largest_force_left_eV_per_angstrom": 0.724, "dopants": {"Sc": {"effective_coordination_number": 4.55, "oxygen_bond_angstrom": 2.023, "share_of_its_oxygens_on_Si": 0.42, "share_of_its_oxygens_on_Hf": 0.53}, "Tc": {"effective_coordination_number": 4.3, "oxygen_bond_angstrom": 1.76, "share_of_its_oxygens_on_Si": 0.11, "share_of_its_oxygens_on_Hf": 0.5}}, "Si_O_Si_bridges": 41, "oxygens_on_one_Si": 14, "O_O_bonds": 0}, "structure_from_the_learned_potentials": {"cell_angstrom": [10.5, 10.5, 31.0], "elements": "Si O O O O Si O Si O O O O O O O O Si O O O O Si Si O Si Si Si Si O O O O O O O O O Si O O O Si Si O O O Si O Si Si Si Si O O Si O O O O O O O Si Si O O Si Si O Si O O Hf O O O Hf O O Hf O Hf Hf Hf O O O Hf Hf Hf O O O O O O O O O O O Hf O Hf Hf O O O Hf Hf O Hf O Hf O O O O O Hf Hf O O O O O Hf O O O O Hf Hf O Hf O O O O O O O Hf Hf O O O O Tc Sc O O Tc Tc Sc O O O Sc O O O O O O O Tc O Sc O O O", "tags": "1111100110011010000000000111011101111111110010011001101101101011000000012121111111212112121212121221222211211111112122222122211122122111222212221111111111111111111111111111", "positions_angstrom": [[1.863, 9.638, 11.573], [6.488, 3.975, 12.051], [8.651, 9.207, 13.202], [0.539, 6.572, 12.286], [4.237, 0.378, 10.543], [8.188, 0.898, 7.07], [1.486, 5.811, 5.422], [3.969, 1.127, 11.977], [3.013, 5.451, 11.992], [5.612, 6.841, 7.418], [10.018, 4.666, 8.681], [8.164, 3.239, 10.201], [2.561, 6.215, 15.082], [2.063, 1.444, 8.042], [8.808, 9.001, 10.633], [3.98, 1.221, 6.093], [5.26, 0.381, 6.664], [0.76, 6.857, 7.737], [5.217, 0.581, 8.264], [10.128, 4.132, 6.174], [8.543, 2.496, 7.397], [6.962, 6.324, 8.217], [1.515, 7.2, 6.331], [6.756, 0.891, 6.258], [4.861, 9.972, 9.372], [1.895, 6.518, 11.434], [9.347, 2.269, 10.731], [9.293, 5.523, 15.222], [9.312, 0.175, 6.096], [3.355, 2.683, 11.881], [8.328, 5.728, 11.375], [2.398, 8.1, 11.401], [3.102, 7.544, 6.544], [0.347, 9.701, 12.172], [10.309, 2.075, 14.251], [2.787, 0.092, 12.516], [6.259, 9.38, 9.987], [3.246, 4.828, 15.488], [1.692, 10.332, 10.121], [10.321, 1.645, 9.568], [6.591, 5.386, 9.542], [9.217, 1.902, 15.464], [1.259, 4.335, 6.135], [4.125, 8.691, 8.679], [1.575, 5.898, 9.959], [7.865, 5.227, 7.351], [2.407, 1.551, 6.411], [9.562, 4.586, 13.911], [0.018, 3.389, 13.339], [0.943, 5.465, 8.558], [9.067, 4.085, 7.43], [7.732, 9.148, 9.382], [6.859, 2.723, 18.106], [0.387, 9.993, 7.961], [9.272, 9.957, 11.892], [0.043, 5.633, 16.225], [1.448, 0.438, 5.715], [8.793, 0.961, 11.576], [1.533, 3.851, 13.419], [7.754, 7.709, 8.65], [10.222, 3.117, 11.782], [8.077, 10.421, 8.416], [7.336, 4.584, 10.811], [2.989, 4.012, 12.757], [0.643, 8.482, 5.778], [5.111, 9.277, 6.339], [0.287, 9.986, 6.338], [4.492, 8.036, 7.222], [2.027, 2.975, 5.678], [0.948, 0.635, 8.962], [1.867, 4.512, 7.638], [3.925, 4.102, 14.126], [8.356, 9.673, 24.04], [8.865, 6.937, 14.518], [4.475, 9.666, 25.526], [0.731, 4.395, 19.699], [2.096, 2.672, 20.271], [8.107, 4.961, 16.134], [3.22, 4.441, 20.021], [0.786, 4.215, 17.551], [3.949, 0.476, 17.684], [4.673, 8.002, 21.43], [0.521, 0.912, 25.137], [2.232, 9.622, 19.873], [7.241, 0.924, 23.757], [3.435, 7.904, 19.821], [8.775, 7.379, 19.665], [5.773, 0.919, 25.15], [0.172, 0.759, 17.908], [3.113, 6.158, 24.046], [3.252, 9.655, 21.912], [1.666, 9.66, 25.564], [0.523, 6.051, 21.572], [4.476, 6.161, 25.528], [3.296, 6.219, 21.907], [1.668, 6.157, 25.565], [5.793, 9.603, 21.425], [6.921, 6.173, 25.578], [1.671, 2.658, 25.564], [7.919, 8.278, 16.777], [4.526, 4.417, 23.562], [0.524, 7.91, 25.141], [4.522, 0.914, 23.565], [0.523, 4.41, 25.14], [4.594, 4.612, 21.466], [6.5, 5.596, 18.072], [4.478, 2.669, 25.519], [8.51, 6.048, 21.887], [9.724, 1.034, 21.434], [1.966, 6.243, 20.127], [6.724, 10.4, 17.981], [4.696, 0.744, 21.486], [5.768, 6.347, 21.265], [9.103, 8.952, 15.189], [9.768, 0.924, 23.553], [3.65, 2.702, 21.898], [9.773, 7.918, 23.557], [4.526, 7.909, 23.568], [9.726, 9.673, 25.511], [5.772, 4.42, 25.152], [8.359, 6.173, 24.046], [0.975, 8.192, 20.499], [7.244, 7.921, 23.76], [6.921, 2.671, 25.572], [6.918, 9.671, 25.57], [1.353, 2.324, 18.419], [9.888, 4.373, 21.38], [6.47, 8.105, 19.245], [1.995, 0.91, 23.749], [9.727, 6.168, 25.519], [8.558, 2.693, 21.929], [8.357, 2.674, 24.042], [3.112, 9.66, 24.047], [0.644, 2.681, 21.654], [9.719, 7.75, 21.358], [0.703, 0.53, 20.172], [9.77, 4.421, 23.556], [1.999, 7.908, 23.756], [7.243, 4.426, 23.762], [1.995, 4.409, 23.751], [9.854, 2.673, 16.804], [9.729, 2.669, 25.513], [5.774, 7.917, 25.155], [3.111, 2.661, 24.042], [3.971, 0.848, 15.062], [5.996, 3.702, 15.586], [6.215, 6.543, 15.305], [4.368, 5.244, 16.621], [7.381, 2.75, 19.67], [1.697, 7.326, 16.399], [8.888, 1.669, 19.591], [9.157, 9.793, 18.764], [3.088, 0.111, 16.279], [6.226, 5.241, 16.361], [6.241, 2.804, 13.646], [3.303, 0.954, 20.058], [6.332, 1.578, 20.543], [5.307, 1.29, 12.832], [9.202, 6.97, 12.46], [8.973, 9.673, 21.833], [6.266, 4.04, 20.5], [3.133, 8.879, 16.034], [9.312, 0.342, 16.084], [0.351, 8.504, 15.559], [2.254, 3.858, 16.33], [1.446, 9.689, 18.063], [7.625, 9.041, 18.343], [8.561, 4.273, 19.752], [7.32, 6.021, 20.0], [1.492, 0.862, 16.209], [7.804, 2.148, 14.761], [1.66, 6.171, 18.125]]}, "structure_after_r2SCAN": {"cell_angstrom": [10.5, 10.5, 31.0], "elements": "Si O O O O Si O Si O O O O O O O O Si O O O O Si Si O Si Si Si Si O O O O O O O O O Si O O O Si Si O O O Si O Si Si Si Si O O Si O O O O O O O Si Si O O Si Si O Si O O Hf O O O Hf O O Hf O Hf Hf Hf O O O Hf Hf Hf O O O O O O O O O O O Hf O Hf Hf O O O Hf Hf O Hf O Hf O O O O O Hf Hf O O O O O Hf O O O O Hf Hf O Hf O O O O O O O Hf Hf O O O O Tc Sc O O Tc Tc Sc O O O Sc O O O O O O O Tc O Sc O O O", "tags": "1111100110011010000000000111011101111111110010011001101101101011000000012121111111212112121212121221222211211111112122222122211122122111222212221111111111111111111111111111", "positions_angstrom": [[1.762, 9.586, 11.594], [6.385, 3.928, 11.918], [8.445, 9.342, 13.136], [0.424, 6.512, 12.245], [4.153, 0.322, 10.529], [8.188, 0.898, 7.07], [1.486, 5.811, 5.422], [3.836, 1.072, 11.943], [2.917, 5.387, 11.992], [5.612, 6.841, 7.418], [10.018, 4.666, 8.681], [8.115, 3.251, 10.096], [2.561, 6.112, 14.881], [2.063, 1.444, 8.042], [8.776, 8.973, 10.63], [3.98, 1.221, 6.093], [5.26, 0.381, 6.664], [0.76, 6.857, 7.737], [5.217, 0.581, 8.264], [10.128, 4.132, 6.174], [8.543, 2.496, 7.397], [6.962, 6.324, 8.217], [1.515, 7.2, 6.331], [6.756, 0.891, 6.258], [4.861, 9.972, 9.372], [1.814, 6.472, 11.449], [9.316, 2.296, 10.599], [9.16, 5.507, 14.979], [9.312, 0.175, 6.096], [3.184, 2.603, 11.79], [8.265, 5.694, 11.324], [2.306, 8.057, 11.43], [3.102, 7.544, 6.544], [0.232, 9.627, 12.179], [10.186, 1.912, 13.985], [2.687, 0.035, 12.534], [6.258, 9.395, 9.998], [3.196, 4.731, 15.347], [1.604, 10.33, 10.166], [10.298, 1.667, 9.462], [6.531, 5.396, 9.508], [9.103, 1.817, 15.216], [1.259, 4.335, 6.135], [4.125, 8.691, 8.679], [1.556, 5.888, 9.958], [7.865, 5.227, 7.351], [2.407, 1.551, 6.411], [9.352, 4.385, 13.826], [-0.084, 3.316, 13.206], [0.943, 5.465, 8.558], [9.067, 4.085, 7.43], [7.715, 9.152, 9.36], [6.871, 2.777, 17.878], [0.387, 9.993, 7.961], [9.189, 10.009, 11.864], [0.006, 5.594, 15.87], [1.448, 0.438, 5.715], [8.757, 0.992, 11.443], [1.422, 3.798, 13.395], [7.754, 7.709, 8.65], [10.213, 3.144, 11.623], [8.077, 10.421, 8.416], [7.273, 4.563, 10.735], [2.871, 3.923, 12.692], [0.643, 8.482, 5.778], [5.111, 9.277, 6.339], [0.287, 9.986, 6.338], [4.492, 8.036, 7.222], [2.027, 2.975, 5.678], [0.948, 0.635, 8.962], [1.867, 4.512, 7.638], [3.86, 3.941, 14.024], [8.348, 9.672, 23.687], [8.698, 6.893, 14.233], [4.468, 9.665, 25.173], [0.676, 4.383, 19.41], [2.064, 2.671, 19.931], [8.066, 5.184, 16.114], [3.193, 4.416, 19.664], [0.659, 4.172, 17.279], [3.729, -0.447, 17.723], [4.739, 8.007, 21.025], [0.514, 0.911, 24.784], [2.298, 9.614, 19.385], [7.233, 0.923, 23.404], [3.424, 7.836, 19.48], [8.654, 7.488, 19.398], [5.765, 0.918, 24.797], [0.038, 0.718, 17.616], [3.105, 6.156, 23.693], [3.257, 9.645, 21.509], [1.659, 9.658, 25.211], [0.523, 6.066, 21.251], [4.468, 6.16, 25.174], [3.274, 6.208, 21.557], [1.66, 6.156, 25.211], [5.803, 9.669, 21.155], [6.913, 6.172, 25.225], [1.663, 2.657, 25.21], [7.612, 8.353, 16.708], [4.518, 4.416, 23.209], [0.516, 7.909, 24.788], [4.514, 0.913, 23.212], [0.515, 4.409, 24.787], [4.543, 4.593, 21.136], [6.363, 5.629, 17.927], [4.471, 2.668, 25.166], [8.533, 6.061, 21.538], [9.764, 1.016, 21.089], [1.96, 6.265, 19.787], [6.58, 10.334, 18.313], [4.626, 0.739, 21.151], [5.758, 6.286, 21.166], [8.821, 8.878, 15.074], [9.761, 0.923, 23.2], [3.616, 2.697, 21.571], [9.765, 7.917, 23.204], [4.518, 7.908, 23.215], [9.718, 9.672, 25.158], [5.764, 4.418, 24.799], [8.351, 6.172, 23.692], [0.969, 8.173, 20.078], [7.236, 7.92, 23.407], [6.914, 2.67, 25.219], [6.91, 9.67, 25.216], [1.213, 2.294, 18.151], [9.887, 4.383, 21.057], [6.293, 7.948, 19.234], [1.987, 0.908, 23.396], [9.719, 6.166, 25.166], [8.536, 2.687, 21.541], [8.349, 2.673, 23.688], [3.104, 9.659, 23.694], [0.627, 2.667, 21.337], [9.776, 7.779, 21.04], [0.731, 0.458, 19.879], [9.762, 4.42, 23.203], [1.991, 7.907, 23.403], [7.235, 4.425, 23.408], [1.987, 4.408, 23.398], [9.759, 2.647, 16.504], [9.721, 2.668, 25.16], [5.766, 7.916, 24.802], [3.103, 2.66, 23.689], [4.171, 0.665, 15.312], [6.096, 3.875, 15.273], [6.052, 6.689, 15.213], [4.313, 5.109, 16.488], [7.418, 2.736, 19.44], [1.448, 7.19, 16.052], [8.925, 1.674, 19.227], [9.108, 9.761, 18.502], [2.979, -0.153, 16.155], [6.147, 5.341, 16.204], [6.135, 2.772, 13.504], [3.29, 1.007, 19.685], [6.328, 1.616, 20.258], [5.139, 1.242, 12.83], [9.112, 7.094, 12.195], [8.984, 9.671, 21.503], [6.271, 4.053, 20.237], [2.772, 8.795, 15.4], [9.21, 0.295, 15.905], [0.065, 8.429, 15.37], [2.176, 3.78, 16.167], [1.236, 9.592, 17.689], [7.531, 8.954, 18.364], [8.53, 4.29, 19.426], [7.214, 6.02, 19.817], [1.548, 0.85, 15.981], [7.67, 2.015, 14.572], [1.553, 6.14, 17.813]]}, "run_times": ["melt and quench of 2 cells with the learned potential PET-MAD, 64 runs (172 atoms): 2,296 to 7,483 s each on 4 vCPUs (AMD EPYC, Intel Xeon).", "r²SCAN relaxation, 128 runs (172 atoms): 174 to 1,281 s each on 16 vCPUs (AMD EPYC, Intel Xeon).", "HSE06 single point, 4 runs (172 atoms): 741 to 2,002 s each on 16 vCPUs (AMD EPYC, Intel Xeon)."]}